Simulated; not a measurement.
{"formula": "FeGa2Se2S2", "space_group": "C2", "property": "magnetic ordering temperature, exchange couplings and magnons", "method": {"name": "r²SCAN fit to collinear orders' energies, with a classical Monte Carlo", "program": "The DFT code and UppASD 6.0.2", "known_error": "On insulators in our tests, it came within a quarter of the measured ordering temperature for 8 of 17, and was mostly too high."}, "notes": ["The couplings are from the energies of collinear orders, with the relaxed crystal held. 18 runs were made, in cells of up to 28 atoms. The k-meshes have 30 to 72 points.", "The Curie–Weiss temperature is much rougher than an ordering temperature, and can have the wrong sign where couplings compete.", "With the same couplings, quantum spins S would have mean-field and Curie–Weiss temperatures (S + 1)/S times as large as these classical ones.", "For Cr, Mn, Fe and Ni, r²SCAN's couplings are about 1.2 to 2.2 times too strong (judging by Alaei et al., arXiv:2504.15764). Classical spins order too low, which partly hides that in the temperature.", "The remaining notes are on the crystal's structure and ground state.", "r²SCAN can choose the wrong magnetic order, or give one to a crystal that really has none."], "caution": "Some of these results are doubtful; see the notes after them.", "values": {"neel_temperature_K": null}, "structure": {"cell": {"a": 7.714, "b": 10.479, "c": 5.458, "beta": 133.68}, "sites": [["Fe", "2a", 0, 0, 0], ["Ga", "2a", 0, 0.492, 0], ["Ga", "2b", 0, 0.7375, 0.5], ["Se", "4c", 0.2355, 0.359, 0.4987], ["S", "4c", 0.2394, 0.6184, 0.9896]], "relaxed_in": "r²SCAN", "starting_structure": "a calculated one from the Open Quantum Materials Database"}, "ground_state": {"method": "r²SCAN", "program": "dft", "energy_above_hull_meV_per_atom": 18, "magnetic_order": "antiferromagnetic"}, "notes_on_the_results": {"notes": ["The fit is too poor for any of the figures below to be given as a value. Such a misfit comes from couplings of more than two spins, from orbitals that are filled differently in different orders, or from longer couplings than could be fitted.", "They are fitted to E = −Σ J e·e over pairs of unit vectors, so a positive J favours parallel spins. There are 6 couplings, out to 7.9 Å, which take in those of longer bonds. Of the couplings, 4 are too small to tell from none, and taken as none. The fit misses the energies by 0.86 meV per spin, where those energies span 5.5 meV per spin. The spins are Fe 4.0 μB, by the orders' net moments.", "The chief couplings in meV, each with the first atom's number of such neighbours and how their spins lie: Fe–Fe −1.68 (2 at 5.58 Å, opposed), −0.98 (2 at 7.71 Å, opposed).", "All of one atom's couplings add up to: Fe +5.32 meV. In such a sum each counts as positive where it favours this order. In the model, parallel spins lie 5.3 meV per spin above this order, with the structure held.", "In the model this order is stable against every small turn, so no spiral, canting or other order lies lower.", "In a classical Monte Carlo (UppASD) it orders at 8.3 K, against 21 K in mean field. In one direction its order has next to no stiffness, since its layers or chains are hardly coupled or since couplings cancel, and a lone layer or chain of such spins never quite orders. So the Monte Carlo's figure is only an estimate: the temperature at which the order spreads across the finite sample that was simulated, or across one of its layers. Whether and where the real crystal orders would depend on its anisotropy and on quantum fluctuations, which are left out. The Curie–Weiss temperature is −21 K for these classical spins.", "Magnons, by UppASD's linear spin-wave theory without anisotropy: their band is 2.7 meV wide, and long waves travel at 2.4 km/s in the fastest direction. The long waves' speed in the slowest direction couldn't be settled.", "The remaining notes are on the crystal's structure and ground state.", "Without a U, the gap in r²SCAN of a compound with moments on an open d shell can be several times too narrow."]}, "run_times": {"this_property": ["r²SCAN single point, 14 runs (spin-polarised): from 13 s (14 atoms, 64 k-points) to 41 s (28 atoms, 30 k-points) on 16 vCPUs (AMD EPYC), summing to 5.9 min.", "r²SCAN single point, 4 runs (14 atoms, 60 k-points, spin-polarised): 35 to 58 s each on 4 vCPUs (AMD EPYC), summing to 3.1 min.", "UppASD, classical Heisenberg Monte Carlo temperature scan with the model's ground state and spin waves (2 spins and 4 couplings per cell, supercells of some thousands of spins): 60 s on 16 vCPUs (AMD EPYC).", "Together these used 2.0 vCPU-hours."]}}